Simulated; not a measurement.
{"formula": "CdZn3S4", "space_group": "P-43m", "property": "infrared spectrum", "method": {"name": "r²SCAN, from the harmonic vibrations at Γ and the Born charges", "program": "dft", "known_error": "In our tests of r²SCAN on 200 measured infrared and Raman lines of 41 crystals, half of the frequencies were within 1.6% and nine in ten within 7%, soft ones worst, but no intensity was compared with a measurement."}, "notes": ["By symmetry, the optical modes are A1 + E, seen in Raman spectra alone; 4T2, seen in both Raman and infrared spectra; and 2T1, seen in neither.", "Only a few kinds of bond are examined in naming a mode's motion, so it may also stretch others.", "The lines are at their harmonic, transverse frequencies. Stability away from Γ wasn't calculated. Intensities are areas, averaged over directions and for a mole of the formula as it's written. A relative one has the largest as 100, and is null where symmetry forbids the line. Only the main shares of the kinetic energy are given.", "The remaining notes are on the crystal's structure and ground state.", "The gap in r²SCAN is typically 20 to 30% too narrow, by our tests."], "values": {"infrared_active_lines": 4, "strongest_line_cm-1": 259, "its_intensity_km_per_mol": 2184, "total_intensity_km_per_mol": 2204, "highest_polar_longitudinal_frequency_cm-1": 329, "lines": [{"frequency_cm-1": 71, "symmetry": "T2", "relative_intensity": 0, "raman_active": true, "kinetic_energy": "Cd 49%, Zn 35%, S 15%"}, {"frequency_cm-1": 91, "symmetry": "T1", "relative_intensity": null, "raman_active": false, "kinetic_energy": "Zn 86%"}, {"frequency_cm-1": 196, "symmetry": "T2", "relative_intensity": 0, "raman_active": true, "kinetic_energy": "Zn 85%"}, {"frequency_cm-1": 259, "symmetry": "T2", "relative_intensity": 100, "raman_active": true, "kinetic_energy": "S 69%, Zn 26%", "motion": "stretches Zn–S"}, {"frequency_cm-1": 288, "symmetry": "T1", "relative_intensity": null, "raman_active": false, "kinetic_energy": "S 86%", "motion": "stretches Zn–S"}, {"frequency_cm-1": 304, "symmetry": "T2", "relative_intensity": 0, "raman_active": true, "kinetic_energy": "S 85%"}, {"frequency_cm-1": 311, "symmetry": "E", "relative_intensity": null, "raman_active": true, "kinetic_energy": "S 100%", "motion": "stretches Zn–S"}, {"frequency_cm-1": 324, "symmetry": "A1", "relative_intensity": null, "raman_active": true, "kinetic_energy": "S 100%", "motion": "stretches Cd–S"}]}, "structure": {"cell": {"a": 5.511}, "sites": [["Cd", "1a", 0, 0, 0], ["Zn", "3c", 0, 0.5, 0.5], ["S", "4e", 0.2625, 0.2625, 0.2625]], "relaxed_in": "r²SCAN", "starting_structure": "a calculated one from the Materials Project"}, "ground_state": {"method": "r²SCAN", "program": "dft", "energy_above_hull_meV_per_atom": 18, "magnetic_order": "none"}, "notes_on_the_results": {"notes": ["The Born charges, as means over directions and each element's atoms, are 2.11 for Cd, 2.03 for Zn and −2.05 for S. A flat surface's strongest phonon polariton, at which the permittivity is −1, lies at 319 cm⁻¹."]}, "run_times": {"this_property": ["r²SCAN DFPT Γ-point phonons, permittivity and Born charges with their ground state (8 atoms, 5×5×5 k-mesh, further k-points of its own for the field's response): 16 s on 16 vCPUs (AMD EPYC)."]}}